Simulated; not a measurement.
{"step": "SiHCl3* → SiHCl2* + Cl*", "face": "Ni(111)", "about": "Part of a network of reactions for the thermal atomic layer deposition of Ni on itself. The slab was cut from the crystal at rev-vdW-DF2's lattice (a = 3.497 Å), and is 6.1 Å thick, with its lowest 50% of atoms held. It's a magnet in rev-vdW-DF2, with up to 0.7 μB on an atom, and the learned potentials that proposed its structures take no spin. In rev-vdW-DF2's tests of this slab with Cl, CO and an adatom, a finer k-mesh than the energies' moved an energy of adsorption by up to 0.01 eV (0.8%), a wider cell (where the site was the same) by 0.007 eV (0.4%), and more held layers by 0.01 eV (0.6%), where the percentages are of those energies' mean size. r²SCAN+rVV10 makes the clean slab a stronger magnet than rev-vdW-DF2 does (0.81 μB an atom against 0.65), and can stand apart on it: counted from CH₄ and H₂, it puts a C atom 0.48 eV higher, against at most 0.13 on the pure metals without spin.", "method": "Plane-wave PAW DFT in our DFT code. rev-vdW-DF2 made the structures and vibrations, from starts that learned potentials proposed, and r²SCAN+rVV10, optB88-vdW and RPBE are single points on those structures. optB88-vdW is close kin to rev-vdW-DF2, so their agreement shows little, and RPBE has no dispersion, so it binds large fragments too weakly. A star marks what is adsorbed. Each fragment is alone in its cell on a clean face, where a film that grows is crowded and rough. Energies are electronic, with no zero-point energy unless they say so. The slab is Ni64, with its lowest 32 atoms held, in a cell of 0.85 nm² by 25 Å, with a dipole correction. Its k-mesh is 2×2 shifted for structures and 3×3 shifted for energies, which are extrapolated from a Gaussian smearing of 0.2 eV. Each energy had a search for lower electronic states. rev-vdW-DF2's also tested for a magnet, and the other methods have spin only where it found one. Wavenumbers are with the slab held still, so by the reduced mass the stretch of a bond to one of its atoms is too low, by up to about half where that atom is much the lighter. Reactants and products are each at their lowest found, and apart, from runs that aren't among those timed here. For a metal complex that any cycle doses, a whole silane, H2, O2, O3 and N2O, that is only among the forms in which it lands from the gas. Free molecules and solids were relaxed in rev-vdW-DF2 too, in cells and meshes of their own, and each method has one cutoff for them and the slab. Atoms count as bonded within 1.22 times the sum of their covalent radii plus 0.1 Å, and hollows of different stacking aren't told apart.", "search": "The learned potential PET-MAD began 18 scans and 40 guesses with the bonds half made, and refined the lowest, which it also tried at 24 other places. Another learned potential climbed from 32 copies of the lowest tops. DFT tried 3 of the lowest paths, and a lower one may exist. Moves between sites and conformers are taken to be faster than the step. One calculator jumped between all these structures, which is the likely cause of any warning on its trajectory's energy.", "known_errors": ["Against 15 barriers of small molecules on Ru, Rh, Ir and NiAl, derived from measurements (three are those of functionals that match molecular beams, one of them RPBE), the mean absolute error was 0.41 eV (46% of the mean size) in rev-vdW-DF2, 0.50 (55%) in r²SCAN+rVV10, 0.35 (39%) in optB88-vdW and 0.16 (18%) in RPBE. On average rev-vdW-DF2 put the 7 from the gas 0.56 eV (77%) too low, the 5 splittings on the surface 0.29 eV (31%) too low and the 3 recombinations 0.28 eV (22%) too high. In rev-vdW-DF2, 29 differences between them of over 0.2 eV (0.87 on average) were 58% off, and 86% had the right sign. So rev-vdW-DF2 missed our pass mark (0.2 eV and 25%, with differences under 50% off and 85% right in sign). RPBE met it. Trends between faces are barely tested. No measured case had a halogen, a precursor or a large ligand, or was on Mo or a silicide.", "A random 162 steps were searched again on PET-MAD alone, about three times as hard and from another seed. In rev-vdW-DF2 its top was over 0.1 eV lower (about 14% of a typical barrier) in 24, and that much higher in 11. Only 10 of the lower ones were converged saddles that lead to the products, and those were at most 0.5 eV lower.", "As a test of the program alone, VASP made r²SCAN+rVV10 single points on the same structures for 1099 steps of smaller fragments without spin. Its barriers differed from our DFT code's by a mean 0.004 eV (0.6% of their mean size), and by at most 0.03."], "outcome": "The top is a saddle that was converged on DFT's forces, with a negative curvature along its mode. DFT relaxations from its two sides gave the structures before and after it. Those could stop at 0.05 eV/Å, so either may be a shelf and no true minimum. The saddle's mode hardly changes the reacting Si–Cl distance, so it's mainly another motion, such as a turn, a slide or an approach to the slab.", "top_above_the_reactants_eV": {"rev-vdW-DF2": 0.31, "r²SCAN+rVV10": 0.28, "optB88-vdW": 0.37, "RPBE": 0.8, "range": "0.52 eV, 118% of their mean size (0.09 eV without RPBE)"}, "top_above_the_free_molecule_eV": {"rev-vdW-DF2": -0.12, "r²SCAN+rVV10": -0.27, "optB88-vdW": -0.19, "RPBE": 1.14, "range": "1.41 eV, 328% of their mean size (0.15 eV without RPBE)", "signs": "differ, but only by RPBE's"}, "reaction_energy_eV": {"rev-vdW-DF2": -1.48, "r²SCAN+rVV10": -1.86, "optB88-vdW": -1.29, "RPBE": -0.78, "range": "1.08 eV, 80% of their mean size (0.57 eV without RPBE)", "signs": "agree"}, "rates": {"about": "By transition-state theory, at kT/h over the highest in free energy of the top and the two sides, with no tunnelling, diffusion or count of equivalent paths. Where two fragments meet, a constant is per site, and is to be multiplied by both coverages. The adsorbate's atoms vibrate harmonically on a rigid slab, with imaginary modes and those under 50 cm⁻¹ raised to that, which understates the entropy of what is loosely bound.", "°C": [200, 300, 400], "forward": {"rev-vdW-DF2_zero_point_change_to_the_top_eV": -0.02, "rev-vdW-DF2_prefactor_over_the_top_at_300_°C_per_s": "2.0e+12", "log10_rate_constant_per_s": {"rev-vdW-DF2": [9.2, 9.7, 10.1], "r²SCAN+rVV10": [9.5, 10.0, 10.4], "optB88-vdW": [8.6, 9.3, 9.7], "RPBE": [4.0, 5.4, 6.5], "range": [5.5, 4.6, 3.9], "range_without_RPBE": [0.9, 0.7, 0.7]}}, "backward": {"rev-vdW-DF2_zero_point_change_to_the_top_eV": 0.02, "rev-vdW-DF2_prefactor_over_the_top_at_300_°C_per_s": "7.6e+12", "log10_rate_constant_per_s": {"rev-vdW-DF2": [-6.4, -3.0, -0.7], "r²SCAN+rVV10": [-10.1, -6.1, -3.3], "optB88-vdW": [-4.9, -1.8, 0.4], "RPBE": [-4.1, -1.1, 0.9], "range": [6.0, 5.0, 4.2], "range_without_RPBE": [5.2, 4.3, 3.7]}}, "from_the_gas": {"about": "Of an ideal gas that is trapped at every collision, and then either leaves or takes this step, on 15 sites a nm².", "collisions_per_site_and_s_at_10_Pa": [6900.0, 6300.0, 5800.0], "log10_chance_per_collision": {"rev-vdW-DF2": [-2.7, -2.8, -2.8], "r²SCAN+rVV10": [-1.2, -1.4, -1.6], "optB88-vdW": [-2.0, -2.1, -2.2], "RPBE": [-16.2, -13.8, -12.2], "range": [15.0, 12.4, 10.6], "range_without_RPBE": [1.5, 1.4, 1.2]}}}, "in_rev-vdW-DF2": {"apart": {"SiHCl3*": "no bond to the slab", "Cl*": "Cl to 3 Ni", "SiHCl2*": "Cl to 1 Ni (×2); Si to 3 Ni"}, "along_the_path": {"before": {"eV_against_the_top_on_the_structures_mesh": -0.29, "parting_Si2–Cl5_Å": 2.05, "bonded": "no bond to the slab"}, "top": {"eV_against_the_top_on_the_structures_mesh": 0.0, "parting_Si2–Cl5_Å": 2.1, "bonded": "Cl to 1 Ni (×3)"}, "after": {"eV_against_the_top_on_the_structures_mesh": -1.8, "parting_Si2–Cl5_Å": 4.34, "bonded": "Cl to 1 Ni (×2); Si to 3 Ni; Cl to 3 Ni"}}, "at_the_top": {"bonds_to_the_slab_Å": {"Cl1–Ni(s)": [2.63], "Cl4–Ni(s)": [2.58], "Cl5–Ni(s)": [2.48]}, "own_bonds_Å": {"Cl1–Si2": 2.08, "Si2–H3": 1.48, "Si2–Cl4": 2.09, "Si2–Cl5": 2.1}, "bader_charge_e": -0.09, "bader_charges_e": {"Cl1": -0.71, "Si2": 2.63, "H3": -0.61, "Cl4": -0.7, "Cl5": -0.7}, "work_function_eV": {"clean": 5.33, "with_it": 4.49}, "d_band_centre_of_the_bonded_atoms_when_clean_eV": -1.46, "moment_of_the_cell_μB": {"clean": 41.45, "with_it": 40.95}, "largest_move_of_a_slab_atom_Å": 0.09, "wavenumbers_cm-1": "138i 27 34 41 68 76 125 128 142 366 493 506 784 787 2203", "structure_Å": "Cl1 0.00 0.00 2.65; Si2 -2.06 -0.04 3.00; H3 -2.10 0.00 4.48; Cl4 -3.04 -1.84 2.61; Cl5 -3.11 1.73 2.55; Ni(s) 0.47 -0.10 0.06; Ni(s) -3.22 -2.23 0.07; Ni(s) -3.22 2.03 0.09"}}, "notes": ["SiHCl3* is taken as it lands from the gas, with no full bond from its Si to the slab. A form with one may be much lower, and may be the one in which it lands on another face.", "In RPBE the reactant lies above the free molecule at this structure, so that method's rates here mean little."], "doubts": ["Some of these results are doubtful; see the notes after them."], "notes_on_the_results": {"doubts": ["On PET-MAD the molecule broke as it landed in 71 of 112 tries, so it probably also has a faster way to split than this one."]}, "run_times": ["a search for a fragment's poses with the learned potential PET-MAD (69 atoms): 480 s on 16 vCPUs (AMD EPYC).", "a search for a step's saddles with the learned potential PET-MAD (69 atoms): 1,372 s on 16 vCPUs (AMD EPYC).", "rev-vdW-DF2 search for a saddle and its ends in our DFT code, with the learned potential PET-MAD choosing the steps, 2 runs (69 atoms): 1,675 to 5,191 s each on 16 vCPUs (Intel Xeon).", "rev-vdW-DF2 relaxation of a slab in our DFT code (64 atoms): 78 s on 16 vCPUs (AMD EPYC).", "rev-vdW-DF2 single point on a slab in our DFT code, with a search for lower electronic states, 3 runs (64 to 69 atoms): 123 to 480 s each on 16 vCPUs (AMD EPYC, Intel Xeon).", "r²SCAN+rVV10 single point on a slab in our DFT code, with a search for lower electronic states, 2 runs (64 to 69 atoms): 539 to 859 s each on 16 vCPUs (AMD EPYC).", "optB88-vdW single point on a slab in our DFT code, with a search for lower electronic states, 2 runs (64 to 69 atoms): 196 to 463 s each on 16 vCPUs (AMD EPYC, Intel Xeon).", "RPBE single point on a slab in our DFT code, with a search for lower electronic states, 2 runs (64 to 69 atoms): 138 to 187 s each on 16 vCPUs (AMD EPYC, Intel Xeon).", "searches for saddles and their ends with a learned potential, and not DFT (69 atoms): 14 s on one shared H100.", "rev-vdW-DF2 force constants of an adsorbate by finite differences in our DFT code (69 atoms): 718 s on 16 vCPUs (AMD EPYC)."]}